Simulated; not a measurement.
{"formula": "Na2Ca(CO3)2", "space_group": "R-3", "property": "spin–orbit splittings at the band edges", "method": {"name": "r²SCAN with spin–orbit coupling", "program": "dft", "known_error": "In our tests on 11 semiconductors with no atom heavier than tellurium, r²SCAN's split-off energies were typically 5% under the measured ones (in Carrier and Wei, arXiv:cond-mat/0403409), while its gaps are usually too narrow, and its spin splittings have had only one test against measurement (Sakano et al., arXiv:1205.3005)."}, "notes": ["The bands, and so the gap, were made self-consistent with spin–orbit coupling, with no atom moved.", "The crystal has an inversion, which with time reversal keeps every level twofold, so no band's spins are split.", "Coordinates of k are in the reciprocal axes of the conventional cell.", "The remaining notes are on the crystal's structure and ground state.", "The gap in r²SCAN is typically 20 to 30% too narrow, by our tests."], "structure": {"cell": {"a": 5.068, "c": 17.707}, "sites": [["Na", "6c", 0, 0, 0.1904], ["Ca", "3a", 0, 0, 0], ["C", "6c", 0, 0, 0.4183], ["O", "18f", 0.0508, 0.2758, 0.5812]], "relaxed_in": "r²SCAN", "starting_structure": "a calculated one from the Open Quantum Materials Database"}, "values": {"r²SCAN_gap_without_the_coupling_eV": 5.4, "r²SCAN_gap_with_the_coupling_eV": 5.4, "valence_top_at": "zone-boundary point k = (0.5, 0, 0.5)", "conduction_bottom_at": "Γ", "valence_spin_splitting_meV": 0, "valence_spin_splitting_coefficient_α_eV_Å": 0, "conduction_spin_splitting_meV": 0, "conduction_spin_splitting_coefficient_α_eV_Å": 0}, "ground_state": {"method": "r²SCAN", "program": "dft", "energy_above_hull_meV_per_atom": 14, "magnetic_order": "none"}, "notes_on_the_results": {"notes": ["Without the coupling, neither edge is a threefold level that lies clear of the other bands, so no split-off energy is given.", "The remaining notes are on the crystal's structure and ground state.", "Another structure of this formula, in space group Pbca, lies 9 meV per atom below the crystal."]}, "run_times": {"this_property": ["r²SCAN+SOC single point with band energies (11 atoms, 81 k-points, with a search for the band edges over many further k-points): 7 s on 16 vCPUs (Intel Xeon)."]}}